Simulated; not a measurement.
{"formula": "AgAl4", "space_group": "Immm", "property": "relaxed structure and formation energy", "method": {"name": "r²SCAN", "program": "dft", "known_error": "On alloys and other crystals with few anions or none in our tests, it missed measured formation enthalpies by 0.05 eV per atom and volumes by 1.5% on average. Its competing phases and elements may have used any of our builds. Put on one zero, their energies agreed within 0.13 meV per atom in nine of ten, but about one magnetic run in fifty ended in another state."}, "notes": ["A learned potential took the relaxation's first steps, and DFT finished it. No distortion of lower symmetry was looked for, except any that an order of spins or orbitals brings, so the crystal may be unstable against one.", "The hull is built from a list of measured and predicted phases of these elements, in the same method. Most of those were relaxed by a learned potential and then loosely by DFT, which in a few left the potential's cell as it was.", "In our tests the cohesive energies of 22 transition metals missed by 0.4 eV per atom on average, and a compound carries its elements' errors in proportion.", "The states at the Fermi level are averaged over about 0.1 eV.", "A label such as Al1 counts that element's sites, in the structure's order.", "The formation energy is relative to fcc Ag and fcc Al."], "caution": "Some of these results are doubtful; see the notes after them.", "values": {"formation_energy_eV_per_atom": 0.031, "energy_above_hull_meV_per_atom": 48, "cohesive_energy_eV_per_atom": 3.42, "band_gap_eV": 0.0, "states_at_fermi_level_per_eV_per_atom": 0.34, "unenhanced_sommerfeld_coefficient_mJ_per_K2_per_mol_of_atoms": 0.79, "density_g_per_cm3": 4.4, "volume_Å3_per_atom": 16.29, "magnetic_order": "none", "dimensions_of_bonding": 3, "is_polar": false, "nearest_neighbours_Å": {"Al–Al": 2.79, "Ag–Ag": 2.82}, "neighbours": {"Ag": "2 Ag at 2.82 Å and 10 Al at 2.87 Å [cuboctahedron]", "Al1": "11 Al at 2.79 to 2.85 Å and 1 Ag at 2.87 Å [cuboctahedron]", "Al2": "8 Al at 2.79 to 2.90 Å and 4 Ag at 2.87 Å [cuboctahedron]"}, "lowest_mixture_of_other_formulas": [{"formula": "Al", "share_of_atoms": 0.6}, {"formula": "AgAl", "space_group": "Pmmn", "share_of_atoms": 0.4, "formation_energy_eV_per_atom": -0.043, "structure_is_from": "Alexandria"}], "energy_above_that_mixture_meV_per_atom": 48}, "structure": {"cell": {"a": 2.823, "b": 4.059, "c": 14.217}, "sites": [["Ag", "2a", 0, 0, 0], ["Al", "4i", 0, 0, 0.2019], ["Al", "4i", 0, 0, 0.3981]], "relaxed_in": "r²SCAN", "before_relaxation": {"source": "a calculated one from the Alexandria database", "space_group": "Immm", "cell": {"a": 2.85, "b": 4.145, "c": 14.239}, "sites": [["Ag", "2a", 0, 0, 0], ["Al", "4i", 0, 0, 0.2012], ["Al", "4i", 0, 0, 0.3985]]}}, "notes_on_the_results": {"notes": ["Another structure of this formula, one from Alexandria in space group R-3m, lies 37 meV per atom below the crystal. That structure has a formation energy of −0.007 eV per atom and 16.2 Å³ per atom, and is listed with 5 atoms in its primitive cell. On its own mesh of k-points, that structure's gap is zero in r²SCAN.", "No moments survive from a start with parallel spins."]}, "run_times": {"relaxation_and_ground_state": ["The learned potential PET-MAD, first guess at the structure, which DFT may not use (5 atoms): 9 s on 4 vCPUs (Intel Xeon).", "r²SCAN single point, 4 runs (5 atoms): from 3 s (400 k-points, light settings) to 11 s (1,200 k-points) on 4 vCPUs, summing to 23 s.", "r²SCAN relaxation (5 atoms, 480 k-points, 7 steps): 15 s on 4 vCPUs (Intel Xeon).", "r²SCAN relaxation (5 atoms, 1,200 k-points, 7 steps): 5 s on 16 vCPUs (AMD EPYC).", "r²SCAN single point with band energies (5 atoms, 560 k-points, bands at 420 k-points): 7 s on 4 vCPUs (AMD EPYC).", "Together these used 4.9 vCPU-minutes."]}}